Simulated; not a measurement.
{"material": "amorphous Si₁₆As₁₃Se₇₁", "family": "chalcogenide glasses", "design": {"Ge": 0, "As": 13, "Sb": 0, "Si": 16, "Ga": 0, "chalcogens": {"Se": 100}}, "nominal_atomic_percent": {"Si": 16, "As": 13, "Se": 71.0}, "method": "A learned potential (a NEP fitted to r²SCAN-D3) cooled 16 melts of about 400 atoms from 1400 K at 0.5 K/ps in LAMMPS. The melts were cooled under 0.1 GPa, which was then released. The densities and neighbours are the potential's, at 300 K, over the 16 that stayed amorphous. The mean coordination counts an atom's neighbours, which lie within 1.18 times the sum of the covalent radii. The neighbours are counted in the same way. The rest are means over small cells, which the potential quenched faster. r²SCAN-D3 in the DFT code relaxed the atoms without spin, in a cell whose volume the potential had set, and HSE06 was run on the result. A gap lies between a cell's highest filled and lowest empty levels at Γ. The gap without tail states leaves about four orbitals per hundred atoms out of each band. The formation energy is from the elements' crystals, with no correction. The quench is many orders of magnitude faster than any real melt's, and the glass has no hydrogen or pores, so a deposited film may be denser or lighter. This composition may crystallise or unmix when it is really melted. In tests r²SCAN-D3 lowered the potential's resting cells by 20 to 75 meV/atom, so the potential's structures are approximate.", "check_against_measurements": {"summary": "This method's density was compared with 44 bulk chalcogenide glasses. It was 5% low on average and 12% low at worst, and a change between any two was off by 4.4% (root mean square). Between like glasses of one series it did no better than keeping the volume of an atom constant. The error follows the composition, for a reason that is unchecked. Ge–As–Se glasses with at most 25% Ge and at least 60% Se were 6 to 10% too light and GeS₂ 12%, while selenides with 33 to 40% Ge were within 2%, glasses with Ga within about 3%, and tellurides 0 to 5% too light. The number density is the same quantity over the known mean mass, so it has the same errors. No deposited film was compared, and nor was any gap, formation energy or coordination number.", "properties": {"density": {"bar": "met", "least_change_taken_as_resolved": "13%"}, "number density": {"bar": "met", "least_change_taken_as_resolved": "13%"}}}, "density_g_per_cm3": {"mean": 3.641, "standard_error": 0.008}, "atoms_per_nm3": {"mean": 31.186, "standard_error": 0.066}, "mean_coordination": {"mean": 2.45, "standard_error": 0.001}, "formation_energy_ev_per_atom": {"mean": -0.191, "standard_error": 0.005}, "r2scan_gap_ev": {"mean": 0.935, "standard_error": 0.24}, "r2scan_gap_without_tail_states_ev": {"mean": 1.972, "standard_error": 0.047}, "hse06_gap_ev": {"mean": 1.403, "standard_error": 0.308}, "hse06_gap_without_tail_states_ev": {"mean": 2.565, "standard_error": 0.052}, "each_glass_density_g_per_cm3": [3.657, 3.648, 3.654, 3.64, 3.658, 3.591, 3.687, 3.693, 3.665, 3.617, 3.605, 3.592, 3.643, 3.638, 3.61, 3.654], "neighbours": {"As": {"As": {"number": 0.012, "distance_angstrom": 2.564}, "Si": {"number": 0.001, "distance_angstrom": 2.44}, "Se": {"number": 3.002, "distance_angstrom": 2.438}}, "Si": {"As": {"number": 0.001, "distance_angstrom": 2.44}, "Se": {"number": 3.999, "distance_angstrom": 2.291}}, "Se": {"As": {"number": 0.55, "distance_angstrom": 2.438}, "Si": {"number": 0.901, "distance_angstrom": 2.291}, "Se": {"number": 0.546, "distance_angstrom": 2.367}}}, "small_cells": {"asked": 6, "relaxed": 6, "with_hse06": 6, "whose_relaxation_ended_early": 0, "with_crystalline_order": 0}, "run_times": ["a learned potential's quench at 0.5 K/ps in LAMMPS, 4 melts to a run, 4 runs (400 atoms): 6,030 to 7,204 s each on 4 vCPUs (AMD EPYC).", "a learned potential's quench of 6 small cells in LAMMPS (80 atoms): 224 s on 4 vCPUs (AMD EPYC).", "r²SCAN-D3 relaxation, 6 runs (77 to 80 atoms): 104 to 556 s each on 16 vCPUs (AMD EPYC, Intel Xeon).", "r²SCAN-D3 single point, 6 runs (77 to 80 atoms): 7 to 31 s each on 16 vCPUs (AMD EPYC, Intel Xeon).", "HSE06 single point, 6 runs (77 to 80 atoms): 24 to 94 s each on 16 vCPUs (AMD EPYC, Intel Xeon)."]}